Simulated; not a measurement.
{"formula": "Ta2O5", "space_group": "Pmmn", "property": "phonon spectrum", "method": {"name": "harmonic phonons by finite displacements in r²SCAN", "program": "The DFT code for the forces and phonopy 4.13 for the dynamical matrices, with our own scripts for the force constants, their interpolation and the sums", "known_error": "In our tests of r²SCAN on insulators without moments, the highest optical frequency at Γ, without any longitudinal shift, was typically 1.3% from the measured one (91 crystals) and the entropy at 298 K 1.2% (62), with nine in ten within about 6 and 4%, but one soft polar mode was 30% too low. Those tests had phonopy's usual interpolation, and not this one, which hasn't been tested against measurement. It's least sure for the softest sound waves, which it can make too stiff or too soft, and so for the displacements, above all in layers, chains or molecules."}, "notes": ["The force constants are from frozen waves at 10 distinct wavevectors, on a superlattice that is at least 10 Å across. One further wave was calculated apart, and the interpolation doesn't use it.", "The LO–TO splitting is from Born charges and ε∞ found by perturbation theory with r²SCAN.", "The optical frequencies at Γ are without the shift of the longitudinal modes.", "The sums over the modes are given whether or not the crystal survives to each temperature, and leave out anharmonicity and thermal expansion.", "An instability between the calculated wavevectors could be missed, as could a weak one to a uniform strain.", "The Debye temperature is that of a Debye spectrum with the same mean frequency, and can lie far from the usual one, which rests on the sound waves.", "Wavevectors q are in the reciprocal axes of the conventional cell.", "The values leave out spin–orbit coupling.", "The remaining notes are on the crystal's structure and ground state.", "The gap in r²SCAN is typically 20 to 30% too narrow, by our tests."], "caution": "The crystal's structure or ground state is in some doubt; see the notes after the results.", "values": {"has_imaginary_modes": false, "highest_frequency_cm-1": 1027, "optical_frequencies_at_gamma_cm-1": [27, 51, 51, 57, 89, 107, 109, 145, 147, 156, 182, 187, 189, 211, 215, 219, 229, 253, 256, 257, 281, 282, 285, 300, 325, 371, 479, 499, 526, 526, 552, 563, 576, 582, 595, 678, 678, 860, 1005], "highest_longitudinal_frequency_at_gamma_cm-1": 1007, "frequencies_at_zone_boundary_cm-1": {"q = (0, 1/2, 0)": [19, 19, 33, 33, 55, 55, 90, 90, 94, 94, 128, 128, 176, 176, 207, 207, 224, 224, 224, 224, 261, 261, 279, 279, 283, 283, 313, 313, 489, 489, 526, 526, 548, 548, 568, 568, 592, 592, 678, 678, 1006, 1006], "q = (0, 0, 1/2)": [31, 50, 67, 91, 106, 114, 129, 150, 188, 190, 215, 224, 238, 252, 253, 265, 282, 288, 294, 296, 302, 305, 323, 329, 332, 363, 416, 419, 423, 444, 461, 480, 500, 500, 663, 663, 682, 688, 945, 973, 996, 1027], "q = (0, 1/2, 1/2)": [49, 49, 100, 100, 102, 102, 123, 123, 189, 189, 231, 231, 237, 237, 258, 258, 287, 287, 294, 294, 304, 304, 326, 326, 352, 352, 417, 417, 432, 432, 471, 471, 500, 500, 663, 663, 685, 685, 955, 955, 1016, 1016], "q = (1/2, 0, 0)": [63, 63, 65, 65, 95, 95, 152, 152, 162, 162, 193, 193, 205, 205, 215, 215, 249, 249, 272, 272, 315, 315, 335, 335, 339, 339, 349, 349, 390, 390, 416, 416, 552, 552, 566, 566, 693, 693, 842, 842, 920, 920], "q = (1/2, 1/2, 0)": [63, 63, 65, 65, 91, 91, 150, 150, 174, 174, 183, 183, 208, 208, 215, 215, 245, 245, 272, 272, 327, 327, 331, 331, 340, 340, 340, 340, 401, 401, 409, 409, 552, 552, 566, 566, 693, 693, 842, 842, 920, 920], "q = (1/2, 1/2, 1/2)": [83, 83, 91, 91, 116, 116, 154, 154, 155, 155, 202, 202, 269, 269, 277, 277, 279, 279, 282, 282, 297, 297, 374, 374, 378, 378, 404, 404, 433, 433, 435, 435, 660, 660, 669, 669, 678, 678, 972, 972, 1001, 1001], "q = (1/2, 0, 1/2)": [85, 85, 93, 93, 113, 113, 151, 151, 157, 157, 212, 212, 257, 257, 271, 271, 283, 283, 295, 295, 296, 296, 362, 362, 385, 385, 406, 406, 432, 432, 436, 436, 660, 660, 669, 669, 678, 678, 972, 972, 1001, 1001]}, "dispersion_cm-1": {"(ζ, 0, 0)": {"ζ = 0": [0, 0, 0, 27, 51, 51, 57, 89, 107, 145, 147, 148, 156, 182, 187, 189, 211, 219, 229, 253, 256, 257, 281, 282, 285, 300, 309, 325, 371, 479, 499, 526, 552, 563, 576, 582, 595, 678, 678, 826, 860, 1005], "ζ = 1/4*": [62, 64, 67, 69, 77, 95, 126, 140, 150, 169, 170, 173, 173, 187, 198, 220, 220, 246, 247, 263, 283, 292, 295, 300, 311, 313, 330, 336, 354, 422, 452, 477, 579, 580, 592, 597, 624, 693, 792, 848, 881, 970], "ζ = 1/2": [63, 63, 65, 65, 95, 95, 152, 152, 162, 162, 193, 193, 205, 205, 215, 215, 249, 249, 272, 272, 315, 315, 335, 335, 339, 339, 349, 349, 390, 390, 416, 416, 552, 552, 566, 566, 693, 693, 842, 842, 920, 920]}, "(0, ζ, 0)": {"ζ = 0": [0, 0, 0, 27, 51, 52, 57, 89, 107, 109, 145, 147, 156, 182, 189, 211, 215, 219, 229, 251, 256, 257, 271, 281, 282, 285, 300, 325, 479, 499, 526, 526, 543, 552, 563, 576, 586, 595, 678, 678, 1005, 1007], "ζ = 1/4*": [11, 18, 25, 40, 47, 56, 57, 90, 100, 118, 126, 139, 165, 185, 193, 215, 216, 218, 227, 238, 258, 261, 274, 280, 282, 284, 304, 322, 481, 496, 526, 526, 544, 551, 565, 573, 588, 594, 678, 678, 1005, 1006], "ζ = 1/2": [19, 19, 33, 33, 55, 55, 90, 90, 94, 94, 128, 128, 176, 176, 207, 207, 224, 224, 224, 224, 261, 261, 279, 279, 283, 283, 313, 313, 489, 489, 526, 526, 548, 548, 568, 568, 592, 592, 678, 678, 1006, 1006]}, "(0, 0, ζ)": {"ζ = 0": [0, 0, 0, 27, 51, 51, 57, 89, 107, 109, 145, 147, 156, 185, 187, 189, 215, 219, 229, 253, 256, 257, 281, 282, 283, 300, 322, 371, 393, 479, 499, 526, 526, 555, 563, 576, 582, 678, 678, 860, 959, 1005], "ζ = 1/4": [30, 43, 61, 91, 107, 143, 146, 155, 176, 179, 181, 182, 192, 204, 224, 231, 234, 238, 244, 255, 258, 264, 302, 307, 348, 359, 384, 396, 401, 450, 471, 491, 514, 515, 663, 671, 671, 671, 863, 920, 980, 1016], "ζ = 1/2": [31, 50, 67, 91, 106, 114, 129, 150, 188, 190, 215, 224, 238, 252, 253, 265, 282, 288, 294, 296, 302, 305, 323, 329, 332, 363, 416, 419, 423, 444, 461, 480, 500, 500, 663, 663, 682, 688, 945, 973, 996, 1027]}}, "density_of_states": {"bin_width_cm-1": 100, "percent_of_modes": [8, 21, 23, 13, 10, 4, 10, 0, 2, 6, 1]}, "mean_frequency_cm-1": 368, "mean_frequency_by_element_cm-1": {"Ta": 189, "O": 439}, "debye_temperature_of_the_mean_frequency_K": 706, "widest_gap_cm-1": 0, "zero_point_energy_meV_per_atom": 68.4, "vibrational_free_energy_meV_per_atom": {"50 K": 68, "100 K": 67, "200 K": 57, "298 K": 40, "600 K": -49, "1000 K": -221}, "vibrational_entropy_J_per_K_mol_atoms": {"50 K": 1.4, "100 K": 5.1, "200 K": 13.4, "298 K": 20.2, "600 K": 35.0, "1000 K": 47.1}, "isochoric_heat_capacity_J_per_K_mol_atoms": {"50 K": 3.0, "100 K": 8.4, "200 K": 15.4, "298 K": 18.9, "600 K": 22.9, "1000 K": 24.1}, "isochoric_specific_heat_at_298_K_J_per_g_K": 0.299, "mean_on_site_force_constant_N_per_m": {"Ta": 526, "O": 242}, "rms_displacement_along_one_axis_at_298_K_Å": {"Ta": 0.058, "O": 0.09}, "rms_displacement_along_one_axis_at_0_K_Å": {"Ta": 0.026, "O": 0.059}, "rms_displacement_by_axis_at_298_K_Å": {"Ta": {"a": 0.06, "b": 0.059, "c": 0.053}, "O": {"a": 0.101, "b": 0.087, "c": 0.081}}}, "measured": ["Measured on Ta2O5 (phase not stated): heat capacity 135.05 J/(mol K) (298.15 K).", "Measured on Ta2O5 (phase not stated): heat capacity 135.1 J/(mol K) (298 K).", "Measured on Ta2O5 (phase not stated): standard entropy 34.2 cal/(mol K), or 20.4 J/(K·mol of atoms) (298 K).", "Measured on Ta2O5 (phase not stated): standard entropy 34.2 cal/(mol K) (298 K).", "Measured on Ta2O5 (β): standard entropy 143.1 J/(mol K) (298 K)."], "structure": {"origin_choice": 2, "cell": {"a": 3.837, "b": 13.004, "c": 3.876}, "sites": [["Ta", "4e", 0.25, 0.1041, 0.0299], ["O", "2a", 0.25, 0.25, 0.0062], ["O", "4e", 0.25, 0.1008, 0.5095], ["O", "4e", 0.25, 0.5649, 0.9973]], "relaxed_in": "r²SCAN", "starting_structure": "a calculated one from the Materials Project"}, "ground_state": {"method": "r²SCAN", "program": "dft", "energy_above_hull_meV_per_atom": 14, "magnetic_order": "none"}, "notes_on_the_results": {"notes": ["For the interpolation, each force constant, apart from the dipoles' part, which is summed by Ewald's method, is shared among its pair's periodic images, with weights that fall as the seventh power of their distance, and the shares are then adjusted to meet Born and Huang's conditions of rotational invariance and zero stress. That leaves the modes at the superlattice's own wavevectors as they were calculated.", "Calculated apart, the lowest mode is 30 cm⁻¹ at q = (0, 0, 1/4), where the interpolation gives 37.", "The zone's boundary is listed only where a wave doubles the cell. The softest mode there has 79% of its kinetic energy on Ta and 21% on O, and moves the atoms mostly along a. O moves furthest.", "The spectrum has no gap wider than 6 cm⁻¹.", "The dispersion's lines are in the reciprocal axes of the conventional cell, and run from Γ up to the wave that doubles the primitive cell. A point with * is interpolated, which is least sure for the lowest branches, and can make a real mode imaginary, or an imaginary one real. At ζ = 0 the longitudinal modes have their shift for that direction.", "The remaining notes are on the crystal's structure and ground state.", "The crystal lies 14 meV per atom above another structure of this formula, one built by analogy with a form of Nb₂O₅, in space group C2/c."]}, "run_times": {"this_property": ["r²SCAN single point, 2 runs (14 atoms): 14 s (96 k-points) and 18 s (128 k-points) on 4 vCPUs (AMD EPYC).", "r²SCAN single point, 88 runs: from 8 s (14 atoms, 128 k-points) to 65 s (56 atoms, 32 k-points) on 16 vCPUs, summing to 32 min.", "r²SCAN DFPT permittivity and Born charges with their ground state (14 atoms, 50 k-points, further k-points of its own for the field's response): 18 s on 16 vCPUs (AMD EPYC).", "phonopy, phonon spectrum and thermal properties from given force constants (14 atoms): 4 s on 4 vCPUs (AMD EPYC).", "phonopy, phonon spectrum and thermal properties from given force constants (14 atoms): 14 s on 1 vCPU (Intel Xeon).", "phonopy, phonon density of states from given force constants (14 atoms): 4 s on 1 vCPU (Intel Xeon).", "phonopy, phonon dispersion from given force constants (14 atoms): 1 s on 1 vCPU (Intel Xeon).", "Together these used 8.8 vCPU-hours."]}}